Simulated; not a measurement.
{"formula": "Ta3N5", "space_group": "Cmcm", "property": "relaxed structure and ground state", "method": {"name": "B3LYP", "program": "dft", "in_general": "The crystal is relaxed with density functional theory in a plane-wave PAW code, using B3LYP, a hybrid functional that was fitted to molecules, with a fifth of exact exchange, with spin. DFT starts from a learned potential's guess (PET-MAD or PET-OMat) where that lies near the starting structure, and from the starting structure too where the guess goes far. A few collinear magnetic orders are tried wherever a moment survives, and the relaxation keeps the starting symmetry unless such an order lowers it. All this is at 0 K, for perfectly ordered crystals, without zero-point energy, spin–orbit coupling, a Hubbard U or long-range dispersion forces. Here r²SCAN relaxes each crystal first and searches its magnetic orders. B3LYP then relaxes it again on a coarser k-mesh, and its energy is corrected to the usual mesh by the change that r²SCAN shows between the two. In HSE06, where we tested it, that leaves an error of about 2 meV per atom in an insulator, and up to 20 in a metal. Where both functionals give a crystal no moments and a gap of over 0.15 eV, and r²SCAN shows that the coarser mesh displaces its structure, that is corrected in the same way."}, "structure": {"cell": {"a": 3.886, "b": 10.337, "c": 10.389}, "sites": [["Ta", "4c", 0, 0.1954, 0.25], ["Ta", "8f", 0, 0.133, 0.5604], ["N", "4c", 0, 0.7624, 0.25], ["N", "8f", 0, 0.0469, 0.1178], ["N", "8f", 0, 0.3071, 0.0749]], "relaxed_in": "B3LYP", "starting_structure": "a measured one from the Crystallography Open Database", "before_relaxation": {"space_group": "Cmcm", "cell": {"a": 3.886, "b": 10.212, "c": 10.262}, "sites": [["Ta", "4c", 0, 0.1971, 0.25], ["Ta", "8f", 0, 0.1346, 0.5591], ["N", "4c", 0, 0.7632, 0.25], ["N", "8f", 0, 0.047, 0.1195], ["N", "8f", 0, 0.3086, 0.0738]]}}, "values": {"volume_Å3_per_atom": 13.04, "density_g_per_cm3": 9.76, "formation_energy_eV_per_atom": -1.209, "band_gap_eV": 2.64, "least_direct_gap_eV": 2.83, "magnetic_order": "none"}, "measured": ["Measured at 16 K: a = 3.886 Å, b = 10.212 Å and c = 10.262 Å (Acta Crystallographica C 47, 2291, 1991; COD 1005006). The relaxed volume is 2.5% larger. In the measured cell, the relaxed fractional coordinates put every atom within 0.03 Å of its measured place."], "notes_on_the_results": {"notes": ["Relaxed Ta₃N₅: space group Cmcm, 16 atoms in the primitive cell, 13.04 Å³ per atom, 9.76 g/cm³", "Neighbours: Ta1 has 6 N (4 at 2.06 and 2 at 2.15 Å) and 6 Ta at 3.29 Å. Ta2 has 6 N at 1.95 to 2.28 Å and 6 Ta (1 at 3.02, 3 at 3.29 and 2 at 3.35 Å). N1 has 4 Ta (2 at 2.06 and 2 at 2.25 Å). N2 has 3 Ta (1 at 1.95, 1 at 2.05 and 1 at 2.06 Å). N3 has 4 Ta (2 at 2.04, 1 at 2.15 and 1 at 2.28 Å).", "Formation energy: −1.209 eV per atom, from bcc Ta (space group Im-3m) and N₂ molecules.", "Magnetism: no moments.", "r²SCAN had relaxed the crystal to 12.78 Å³ per atom.", "Band gap (B3LYP): 2.64 eV, indirect, from a point near k = (0.29, 0, 0) to the zone-boundary point k = (0, 1, 0). The least direct gap is 2.83 eV, at a point near k = (0, 0.5, 0). On this structure r²SCAN's gap is 1.61 eV, and its least direct gap is 1.83 eV. Here k is in the reciprocal axes of the conventional cell."]}, "run_times": {"this_calculation": ["r²SCAN single point, 4 runs (16 atoms): from 7 s (24 k-points) to 14 s (180 k-points) on 4 vCPUs (Intel Xeon), summing to 41 s.", "r²SCAN relaxation (16 atoms, 48 k-points, 7 steps): 10 s on 4 vCPUs (AMD EPYC 9R45).", "B3LYP relaxation (16 atoms, 24 k-points, 6 steps): 48 s on 16 vCPUs (AMD EPYC).", "r²SCAN single point with band energies (16 atoms, 48 k-points, bands at 82 k-points): 8 s on 16 vCPUs (AMD EPYC).", "r²SCAN single point with band energies, 2 runs (16 atoms, 48 k-points): 8 s (bands at 10 k-points) and 9 s (bands at 19 k-points) on 4 vCPUs (Intel Xeon).", "B3LYP single point with band energies (16 atoms, 81 k-points, bands at 7 k-points): 56 s on 16 vCPUs (AMD EPYC).", "Together these used 34 vCPU-minutes."]}}